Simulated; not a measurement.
{"material": "amorphous Hf₇₈La₂₂ oxynitride with 44% N", "nominal_atomic_percent": {"Hf": 30.6, "La": 8.63, "N": 26.74, "O": 34.03}, "how_its_cells_were_made": "The learned potential PET-MAD-S 1.6 cooled 6 melts of about 100 atoms (starting temperature 4100 to 4500 K) at 91 to 99 K/ps, with its pressure corrected to DFT's, to 45% of their starting temperature, and then to 300 K in a few ps. VASP, in r²SCAN+rVV10 without spin, then relaxed each glass's atoms and volume at 0 K. Springs kept the hot anions from pairing. So fast a quench leaves more disorder than a real glass has, and the composition may really crystallise or unmix.", "cells": 6, "density": {"method": "The volume that VASP's r²SCAN+rVV10 gave after the learned potential's quench.", "known_error": "It was 4% from the measured density (root mean square) in 45 oxide glasses and dense films.", "g_per_cm3": 8.89}, "thermal_conductivity": {"method": "Calculated by the harmonic theory of Allen and Feldman, in r²SCAN+rVV10 without spin, by our plane-wave PAW DFT code. That relaxed each cell's atoms again at its volume, to 0.003 eV/Å, and found its force constants by perturbation theory, at 500 eV and Γ. They were interpolated to 4×4×4 wavevectors, with the long-ranged forces of the Born charges. A mode's diffusivity sums its couplings to the others by the heat flux, and we gave that sum's delta function a Gaussian's standard deviation of 0.97 to 1.1 meV, which is four spacings of the lower half of the modes. The modes have Bose–Einstein statistics, and the structure is frozen at every temperature. Anharmonicity, the long free paths of sound waves, any electrons' heat and a film's interfaces are left out.", "known_error": "It usually reads low, and it failed its check on films. For about 55 bulk oxide glasses at room temperature, it gave a median 0.8 of the measured value, and 0.65 to 1.1 for eight in ten. About a quarter of those were measured as diffusivities, which we multiplied by our own heat capacities. For 19 oxide and nitride films the median was 0.8 too, but that range was 0.5 to 1.6, and it predicted the changes between one laboratory's films no better than assuming none. In–Zn and In–Ga–Zn oxides read 0.45 to 0.75, and no oxide of Hf or Zr could be checked. Other temperatures are nearly unchecked, and the cold values can be much lower still, as Si₃N₄'s was at 100 K.", "numerical_tests": "In tests on three to fourteen oxide cells each, other k-points, a higher cutoff or HSE06 moved the value at 300 K by under 2%. Twice the atoms moved Al₂O₃'s by 2%, and SiO₂'s by −1 ± 8%. VASP's force constants, with our own sum, agreed within 3% in two cells.", "cautions": ["Some of these results are doubtful; see the notes after them."], "at_300_k_w_per_m_k": 0.754, "its_standard_error_over_the_cells": 0.01, "by_cell_at_300_k_w_per_m_k": {"1": 0.739, "2": 0.76, "3": 0.8, "4": 0.704, "5": 0.742, "6": 0.779}, "thermal_diffusivity_at_300_k_mm2_per_s": 0.331, "by_temperature_w_per_m_k": {"100 K": 0.406, "150 K": 0.536, "200 K": 0.633, "250 K": 0.704, "300 K": 0.754, "400 K": 0.817, "500 K": 0.852, "600 K": 0.873}, "notes_on_the_results": {"cautions": ["In cell 5, some interpolated modes away from Γ are imaginary, and are left out."]}}, "minimum_thermal_conductivity": {"method": "Cahill and Pohl's formula, for comparison, with the speeds of sound from Voigt's averages of VASP's r²SCAN+rVV10 elastic constants. For those a learned potential proposed how the ions follow a strain.", "known_error": "For about 75 oxides and nitrides, the value at 300 K was a median 1.0 times the measured one, and 0.7 to 1.6 for eight in ten. Such cells' Young's moduli average about a fifth under the measured ones, so the speeds are probably a tenth low.", "longitudinal_and_transverse_speeds_km_per_s": [4.63, 2.36], "at_300_k_w_per_m_k": 0.81, "at_high_temperature_w_per_m_k": 0.89}, "thermodynamics": {"method": "Our harmonic sums over the same r²SCAN+rVV10 modes of our DFT code, at constant volume.", "known_error": "They weren't checked against measurements. They leave out anharmonicity, expansion, the glass transition and the configurational entropy.", "heat_capacity_j_per_g_k": {"100 K": 0.12, "150 K": 0.169, "200 K": 0.207, "250 K": 0.235, "300 K": 0.256, "400 K": 0.282, "500 K": 0.297, "600 K": 0.306}, "vibrational_entropy_at_300_k_j_per_k_and_mole_of_atoms": 22.4, "zero_point_energy_mev_per_atom": 63.2}, "vibrations": {"method": "Our sums over the same harmonic r²SCAN+rVV10 modes and Allen–Feldman diffusivities of our DFT code, with the cells pooled. A participation ratio is 1 where all atoms share a mode's energy equally.", "known_error": "They weren't checked against measurements. In four cells of various glasses, VASP's wavenumbers agreed within about 5 cm⁻¹ (root mean square). So small a cell describes the lowest band poorly, and overstates a localised mode's participation ratio.", "columns": ["per cent of the modes", "their mean diffusivity in mm²/s", "per cent of the conductivity at 300 K", "their mean participation ratio at Γ", "per cent of the infrared intensity at Γ, by the Born charges of every cell"], "by_wavenumber_per_cm": {"0 to 50": [2.5, 0.749, 7.2, 0.2, 0.2], "50 to 100": [10.6, 0.449, 18.2, 0.26, 1.2], "100 to 150": [12.4, 0.383, 18.0, 0.28, 2.0], "150 to 200": [10.1, 0.318, 11.7, 0.32, 3.8], "200 to 250": [7.8, 0.205, 5.7, 0.32, 5.7], "250 to 300": [5.8, 0.22, 4.3, 0.25, 10.2], "300 to 350": [6.1, 0.285, 5.5, 0.26, 14.7], "350 to 400": [6.1, 0.317, 5.8, 0.28, 14.0], "400 to 450": [6.3, 0.314, 5.5, 0.27, 11.3], "450 to 500": [6.8, 0.292, 5.1, 0.26, 10.7], "500 to 550": [6.1, 0.3, 4.3, 0.26, 8.1], "550 to 600": [5.3, 0.298, 3.4, 0.25, 6.6], "600 to 650": [3.9, 0.303, 2.3, 0.23, 4.6], "650 to 700": [3.0, 0.273, 1.4, 0.21, 2.1], "700 to 750": [3.0, 0.223, 1.0, 0.18, 1.9], "750 to 800": [2.5, 0.148, 0.5, 0.13, 1.7], "800 to 850": [1.4, 0.087, 0.1, 0.06, 1.1], "850 to 900": [0.3, 0.033, 0.0, 0.04, 0.2], "900 to 950": [0.1, 0.005, 0.0, 0.02, 0.1]}}, "dielectric_response": {"method": "Perturbation theory in r²SCAN+rVV10 by our DFT code, on a shifted 2×2×2 mesh, with the ions' part from the harmonic modes at Γ. One soft mode can dominate that part in a cell, so these are medians over every cell.", "known_error": "These weren't themselves checked against measurements. In 356 oxide cells both constants were a median 2% above those of a method in VASP, whose static constant erred by about 25% against measured oxides. That one was 1.6 to 1.8 times too high for five of nine films with much La or Zr, and only 0.4 to 0.6 of the four highest measured constants, those of Nb₂O₅, SrTa₂O₆, LaLuO₃ and a bismuth borate.", "electronic_dielectric_constant": 5.61, "static_dielectric_constant": 25.9, "mean_born_charges_e": {"Hf": 4.68, "La": 4.32, "N": -3.27, "O": -2.74}}, "run_times": ["r²SCAN+rVV10 relaxation, perturbation theory with a field and Allen–Feldman sums in our DFT code, 6 runs (97 to 102 atoms): 885 to 1,111 s each on 16 vCPUs (AMD EPYC)."]}